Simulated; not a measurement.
{"material": "amorphous SiO₂/largely crystalline HfO₂ with an oxide layer of 75% Al and 25% Sr", "family": "dipole layers between amorphous silica and largely crystalline hafnia", "design": {"dopant": "Al", "codopant": "Sr", "share": 25}, "added_cations_1e14_per_cm2": {"Al": 5.44, "Sr": 1.81}, "method": "Learned potentials made this structure. NEP89 quenched the two films, and PET-MAD relaxed them, and then, with every mass set to 25 u, melted the middle of the stack at 5000 K, held it at 3200 K for 4.5 ps, cooled it to 1400 K in 9 ps and then to 100 K, and relaxed it. r²SCAN at 500 eV (PAW, Γ point, dipole correction) then relaxed it for up to 12 steps, towards 0.12 eV/Å. Atoms tagged 0 stayed where the potentials put them, and those tagged 2 moved as one body. The undoped stacks' and crystalline oxides' values were calculated beforehand in the DFT code, with the same PAW files. A threshold shift is the vacuum step of a blank, which is the same stack with a layer of HfO₂, less this stack's.", "check_against_measurements": "This method missed its check: for six elements, differences between mean shifts were 0.32 V off, where 0.25 was allowed and predicting no change gives 0.44. That supports a large change's direction, and not its size. The other quantities are unchecked. Measured with Al alone, in other stacks: +40 mV for each 10¹⁴/cm² (Suarez-Segovia et al., IEEE Electron Device Letters), and +0.12 V for 0.56 nm of its oxide (Zheng et al., IEEE Transactions on Electron Devices, 2022). Measured with Sr alone, in other stacks: the most negative of five caps of unknown dose (Kirsch et al., Applied Physics Letters, 2008), whose shifts were 0.25 to 0.6 V in size (Sivasubramani et al., VLSI Symposium 2007).", "limits": "There is no silicon channel, gate metal or fixed charge, and the layer was put at the interface by hand. The potentials have no explicit long-range electrostatics. PET-MAD's energies favour large dipoles more than r²SCAN's do, so it probably exaggerates differences between layers. The slab's free faces can set its gap. The melt's height is fixed by an assumed volume for each oxide, which the added thickness mostly repeats.", "note": "This is one small glass. Its step scatters from glass to glass by 0.6 to 1.2 V, depending on the layer, so only the mean of many is a prediction. A state's shares are as the DFT code divides it among the atoms, and another division would give other shares.", "zero_of_the_shifts": "The blank only adds HfO₂ to HfO₂, which should shift nothing, yet its vacuum step lies 0.26 ± 0.05 V from that of the stack with no layer, for an unknown cause. So the zero of these shifts is unsure by about that much, and those from the blank were mostly more negative than the measured ones. This layer's mean shift is negative from the blank and positive from the stack with no layer, so the calculation doesn't show which way it moves a threshold.", "threshold_shift_of_all_cells_V": {"mean": -0.218, "standard_error": 0.081, "cells": 128, "mean_from_the_stack_with_no_layer": 0.046}, "r2SCAN": {"vacuum_step_hafnia_less_silica_eV": -1.799, "slab_gap_eV": 3.523, "highest_filled_state_shares": {"Si": 0.0, "O": 0.95, "Hf": 0.02, "Al": 0.02, "Sr": 0.01}, "lowest_empty_state_shares": {"Si": 0.0, "O": 0.38, "Hf": 0.61, "Al": 0.0, "Sr": 0.0}, "threshold_shift_V": 0.403, "largest_force_left_eV_per_angstrom": 0.108, "dopants": {"Al": {"effective_coordination_number": 4.09, "oxygen_bond_angstrom": 1.782, "share_of_its_oxygens_on_Si": 0.35, "share_of_its_oxygens_on_Hf": 0.57}, "Sr": {"effective_coordination_number": 4.51, "oxygen_bond_angstrom": 2.515, "share_of_its_oxygens_on_Si": 0.2, "share_of_its_oxygens_on_Hf": 0.5}}, "Si_O_Si_bridges": 44, "oxygens_on_one_Si": 8, "O_O_bonds": 0}, "structure_from_the_learned_potentials": {"cell_angstrom": [10.5, 10.5, 28.0], "elements": "Si O O Si O O O O O O O O O O Si O O O O Si O Si O Si O O O Si O O Si O Si Si O O O O O Si O O Si Si Si Si Si O O O O O O Si Si O O O Si Si Si Si O O O O O O Si Si O O O O Hf O O Hf Hf O O Hf O O O O O Hf Hf O O Hf Hf O O Hf O O O O O Hf O O O Hf Hf Hf O O Hf O O O Hf O O O O O O O O Hf O Hf Hf Hf Hf O O O O O O O O Hf Hf Hf Hf O O O O O Al Al Al O O O Sr Sr O Al O O Al Al O O O", "tags": "1001111100110100100000001010110110011001000101000001100100111100111110012212212222211111122211212111212122211212122211221122112121112212122211111111111111111111111", "positions_angstrom": [[5.66, 5.407, 9.625], [6.033, 1.217, 6.04], [3.886, 8.082, 8.355], [6.094, 6.996, 12.089], [3.117, 4.965, 12.901], [0.376, 6.717, 11.515], [10.376, 0.585, 9.383], [6.576, 4.132, 9.948], [4.447, 2.524, 7.766], [1.002, 2.716, 5.003], [2.242, 2.094, 12.832], [7.707, 2.303, 11.352], [8.086, 0.843, 7.725], [1.285, 7.828, 9.343], [3.244, 1.565, 8.296], [6.092, 9.52, 7.572], [4.935, 8.071, 12.363], [9.304, 9.105, 7.774], [6.905, 5.936, 5.768], [1.547, 9.244, 5.606], [5.449, 5.414, 8.018], [9.769, 4.477, 8.235], [0.288, 3.91, 7.135], [2.596, 6.413, 5.729], [8.764, 4.868, 11.226], [10.462, 9.365, 5.327], [8.482, 9.932, 10.153], [6.982, 0.121, 6.742], [5.624, 5.448, 12.737], [4.256, 5.204, 10.447], [2.14, 1.703, 5.617], [4.596, 2.994, 11.904], [7.586, 9.048, 13.796], [4.805, 9.402, 8.543], [7.857, 9.764, 5.673], [8.901, 3.36, 9.082], [2.721, 8.288, 11.355], [8.753, 5.523, 7.545], [1.642, 5.239, 5.131], [4.371, 4.556, 11.938], [5.622, 3.816, 5.867], [9.032, 7.354, 5.71], [8.516, 5.862, 5.981], [8.126, 1.248, 12.56], [4.952, 2.414, 6.215], [9.903, 10.46, 10.862], [9.152, 8.893, 6.139], [4.192, 6.049, 5.71], [2.104, 0.169, 5.065], [2.278, 7.878, 5.024], [9.487, 4.816, 5.12], [2.967, 1.802, 9.865], [0.366, 9.298, 11.392], [5.515, 5.344, 6.382], [2.284, 7.912, 8.107], [5.02, 9.426, 10.148], [2.138, 6.531, 7.284], [2.01, 1.713, 7.254], [9.036, 10.417, 8.677], [1.197, 8.002, 10.934], [10.368, 5.244, 11.002], [8.012, 3.61, 10.441], [3.814, 0.082, 8.133], [1.738, 9.137, 7.21], [0.156, 5.18, 9.411], [9.682, 0.936, 12.116], [6.317, 6.676, 10.491], [3.83, 0.071, 12.171], [4.103, 9.15, 11.486], [0.465, 4.179, 5.545], [3.65, 2.209, 5.268], [7.423, 10.267, 12.687], [7.329, 10.129, 22.931], [2.081, 3.118, 22.948], [7.59, 8.099, 18.81], [2.081, 10.123, 22.936], [4.524, 6.615, 22.997], [2.678, 8.536, 18.913], [5.953, 3.118, 21.457], [9.768, 3.122, 22.994], [7.328, 3.125, 22.924], [0.708, 10.123, 21.464], [9.77, 6.625, 22.988], [9.453, 3.191, 15.915], [6.535, 9.459, 15.019], [6.486, 7.897, 17.199], [3.481, 3.151, 18.349], [4.953, 2.942, 16.952], [7.299, 4.85, 18.887], [2.081, 6.625, 22.947], [4.524, 3.113, 22.992], [0.71, 3.124, 21.473], [2.128, 5.012, 18.767], [8.703, 3.372, 18.786], [10.094, 4.873, 21.179], [5.572, 9.762, 16.744], [2.117, 8.371, 20.985], [1.126, 10.218, 19.348], [6.683, 10.17, 18.589], [9.343, 8.738, 18.265], [7.365, 8.372, 20.98], [2.685, 5.809, 14.944], [10.092, 8.374, 21.173], [0.874, 6.574, 19.393], [2.12, 4.875, 20.992], [8.623, 8.373, 22.562], [3.373, 1.366, 22.57], [7.555, 1.58, 18.744], [3.532, 6.669, 19.038], [7.367, 4.881, 20.976], [2.536, 1.412, 18.937], [4.524, 10.115, 22.995], [6.174, 6.584, 19.372], [9.77, 10.123, 22.988], [8.62, 1.373, 22.559], [7.364, 1.374, 20.973], [1.343, 1.44, 17.276], [4.61, 3.676, 15.177], [10.092, 1.376, 21.175], [4.837, 1.366, 21.173], [3.685, 10.301, 19.049], [7.301, 4.474, 14.919], [4.842, 4.869, 21.182], [3.373, 8.365, 22.57], [6.175, 3.022, 19.315], [4.812, 6.604, 17.397], [8.62, 4.873, 22.562], [0.163, 10.067, 17.535], [5.954, 10.119, 21.462], [1.102, 3.109, 19.38], [4.44, 0.984, 16.515], [9.862, 7.057, 16.18], [2.117, 1.378, 20.985], [4.841, 8.367, 21.179], [8.663, 6.312, 18.578], [7.33, 6.624, 22.941], [0.606, 9.864, 15.604], [0.711, 6.624, 21.47], [5.959, 6.619, 21.467], [3.376, 4.866, 22.575], [10.348, 2.983, 17.634], [1.27, 8.262, 17.588], [4.028, 8.535, 17.118], [7.273, 7.559, 13.027], [0.493, 4.917, 17.568], [4.751, 6.356, 15.24], [7.832, 2.857, 15.391], [5.693, 4.99, 14.628], [10.32, 6.882, 17.877], [1.444, 4.258, 14.693], [3.01, 5.531, 16.924], [5.901, 4.831, 17.402], [9.636, 5.294, 14.596], [2.393, 0.824, 14.869], [6.905, 2.156, 16.816], [1.774, 3.722, 13.059], [0.552, 4.186, 11.966], [9.105, 8.779, 14.21], [0.049, 8.261, 15.087], [3.421, 1.696, 11.565], [7.947, 1.925, 13.974], [1.423, 7.223, 14.529], [9.305, 1.058, 17.961]]}, "structure_after_r2SCAN": {"cell_angstrom": [10.5, 10.5, 28.0], "elements": "Si O O Si O O O O O O O O O O Si O O O O Si O Si O Si O O O Si O O Si O Si Si O O O O O Si O O Si Si Si Si Si O O O O O O Si Si O O O Si Si Si Si O O O O O O Si Si O O O O Hf O O Hf Hf O O Hf O O O O O Hf Hf O O Hf Hf O O Hf O O O O O Hf O O O Hf Hf Hf O O Hf O O O Hf O O O O O O O O Hf O Hf Hf Hf Hf O O O O O O O O Hf Hf Hf Hf O O O O O Al Al Al O O O Sr Sr O Al O O Al Al O O O", "tags": "1001111100110100100000001010110110011001000101000001100100111100111110012212212222211111122211212111212122211212122211221122112121112212122211111111111111111111111", "positions_angstrom": [[5.709, 5.503, 9.587], [6.033, 1.217, 6.04], [3.886, 8.082, 8.355], [6.172, 7.104, 11.983], [3.254, 5.074, 12.789], [0.377, 6.796, 11.504], [10.449, 0.625, 9.272], [6.633, 4.252, 9.958], [4.447, 2.524, 7.766], [1.002, 2.716, 5.003], [2.366, 2.251, 12.82], [7.724, 2.38, 11.308], [8.086, 0.843, 7.725], [1.294, 7.841, 9.347], [3.244, 1.565, 8.296], [6.092, 9.52, 7.572], [5.006, 8.148, 12.346], [9.304, 9.105, 7.774], [6.905, 5.936, 5.768], [1.547, 9.244, 5.606], [5.449, 5.414, 8.018], [9.769, 4.477, 8.235], [0.288, 3.91, 7.135], [2.596, 6.413, 5.729], [8.827, 4.929, 11.213], [10.462, 9.365, 5.327], [8.599, 9.962, 10.133], [6.982, 0.121, 6.742], [5.761, 5.528, 12.574], [4.303, 5.288, 10.382], [2.14, 1.703, 5.617], [4.694, 3.049, 11.798], [7.753, 9.153, 13.595], [4.805, 9.402, 8.543], [7.857, 9.764, 5.673], [8.921, 3.368, 9.083], [2.789, 8.301, 11.319], [8.753, 5.523, 7.545], [1.642, 5.239, 5.131], [4.489, 4.613, 11.842], [5.622, 3.816, 5.867], [9.032, 7.354, 5.71], [8.516, 5.862, 5.981], [8.247, 1.318, 12.443], [4.952, 2.414, 6.215], [10.026, 10.538, 10.772], [9.152, 8.893, 6.139], [4.192, 6.049, 5.71], [2.104, 0.169, 5.065], [2.278, 7.878, 5.024], [9.487, 4.816, 5.12], [2.951, 1.819, 9.857], [0.495, 9.408, 11.357], [5.515, 5.344, 6.382], [2.284, 7.912, 8.107], [5.042, 9.484, 10.14], [2.138, 6.531, 7.284], [2.01, 1.713, 7.254], [9.081, 10.44, 8.64], [1.248, 8.059, 10.929], [10.423, 5.306, 10.968], [8.05, 3.686, 10.43], [3.814, 0.082, 8.133], [1.738, 9.137, 7.21], [0.183, 5.205, 9.382], [9.802, 1.082, 11.965], [6.349, 6.819, 10.376], [3.827, 0.128, 12.161], [4.136, 9.202, 11.471], [0.465, 4.179, 5.545], [3.65, 2.209, 5.268], [7.537, 10.349, 12.49], [7.718, 10.38, 22.609], [2.471, 3.369, 22.626], [7.95, 8.346, 18.517], [2.471, 10.374, 22.614], [4.914, 6.866, 22.675], [2.994, 8.742, 18.594], [6.343, 3.37, 21.135], [10.158, 3.373, 22.672], [7.718, 3.377, 22.602], [1.098, 10.375, 21.143], [10.16, 6.877, 22.666], [9.737, 3.455, 15.613], [6.747, 9.636, 14.815], [6.806, 8.148, 16.942], [3.825, 3.422, 18.122], [5.291, 3.165, 16.746], [7.672, 5.103, 18.565], [2.47, 6.877, 22.625], [4.914, 3.364, 22.67], [1.1, 3.376, 21.152], [2.481, 5.24, 18.475], [9.066, 3.625, 18.448], [10.483, 5.124, 20.857], [5.878, 10.009, 16.564], [2.507, 8.622, 20.663], [1.476, 10.463, 19.026], [7.038, 10.41, 18.359], [9.682, 8.99, 17.932], [7.755, 8.624, 20.658], [2.904, 6.11, 14.704], [10.481, 8.626, 20.851], [1.269, 6.884, 19.072], [2.51, 5.127, 20.67], [9.013, 8.625, 22.24], [3.762, 1.617, 22.248], [7.936, 1.831, 18.459], [3.906, 6.904, 18.758], [7.756, 5.132, 20.654], [2.894, 1.628, 18.602], [4.914, 10.367, 22.673], [6.55, 6.816, 19.065], [10.16, 10.375, 22.666], [9.01, 1.624, 22.237], [7.754, 1.625, 20.651], [1.703, 1.658, 16.932], [4.875, 3.84, 14.979], [10.482, 1.628, 20.853], [5.227, 1.618, 20.851], [4.031, 10.501, 18.761], [7.555, 4.616, 14.601], [5.232, 5.121, 20.86], [3.762, 8.616, 22.248], [6.538, 3.286, 19.0], [5.149, 6.842, 17.102], [9.01, 5.124, 22.24], [0.488, 10.319, 17.216], [6.344, 10.37, 21.14], [1.448, 3.321, 19.054], [4.73, 1.222, 16.372], [10.203, 7.251, 15.868], [2.506, 1.629, 20.663], [5.23, 8.618, 20.857], [9.028, 6.568, 18.268], [7.72, 6.876, 22.619], [0.781, 10.111, 15.27], [1.101, 6.875, 21.148], [6.349, 6.871, 21.145], [3.766, 5.118, 22.253], [10.711, 3.229, 17.282], [1.613, 8.526, 17.225], [4.338, 8.762, 16.814], [7.391, 7.653, 12.875], [0.814, 5.178, 17.336], [5.032, 6.551, 14.978], [8.124, 3.042, 15.147], [5.936, 5.141, 14.437], [10.682, 7.102, 17.554], [1.604, 4.609, 14.604], [3.306, 5.809, 16.66], [6.266, 5.08, 17.074], [9.776, 5.581, 14.239], [2.822, 0.728, 14.603], [7.227, 2.354, 16.576], [1.891, 3.877, 13.051], [0.63, 4.299, 11.973], [9.288, 8.873, 13.933], [0.299, 8.49, 14.774], [3.477, 1.78, 11.52], [8.134, 1.924, 13.889], [1.743, 7.582, 14.188], [9.666, 1.319, 17.656]]}, "run_times": ["melt and quench of 2 cells with the learned potential PET-MAD, 64 runs (163 atoms): 3,071 to 5,896 s each on 4 vCPUs (AMD EPYC, Intel Xeon).", "r²SCAN relaxation, 128 runs (163 atoms): 116 to 960 s each on 16 vCPUs (AMD EPYC, Intel Xeon).", "HSE06 single point, 4 runs (163 atoms): 497 to 855 s each on 16 vCPUs (AMD EPYC, Intel Xeon)."]}